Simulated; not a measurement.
{"formula": "CsCl", "space_group": "Pm-3m", "property": "the elastic constants, and the bulk, shear and Young's moduli", "method": {"name": "small strains, starting from the crystal as relaxed in r²SCAN", "program": "VASP 6.6.1", "run_in": "r²SCAN", "as_run": ["VASP strained the relaxed crystal, in r²SCAN."], "in_general": "The cell is strained slightly along each independent direction, its atoms are relaxed, and the elastic constants are read from the stresses, in the ground state's own method and magnetic order. The moduli are Hill's means for a dense polycrystal at 0 K. They say how a perfect crystal gives at first, and nothing of when it yields or breaks. Our DFT code, VASP or ABINIT gives the forces and stresses, and our own scripts fit the constants to them. Outside our DFT code they also relax the atoms, and they correct VASP's stress for its cutoff."}, "notes": ["VASP strained the relaxed crystal, in r²SCAN."], "structure": {"cell": {"a": 4.14}, "sites": [["Cs", "1a", 0, 0, 0], ["Cl", "1b", 0.5, 0.5, 0.5]], "relaxed_in": "r²SCAN", "starting_structure": "a measured one from the Crystallography Open Database"}, "values": {"bulk_modulus_in_GPa": 18, "shear_modulus_in_GPa": 11, "Young's_modulus_in_GPa": 27}, "notes_on_the_results": {"notes": ["Elastic constants in GPa (atoms relaxed under strains of about 1%): C₁₁ = 37.1, C₁₂ = 9.0, C₄₄ = 9.2.", "A polycrystal, by Hill's mean: bulk modulus 18.4 GPa, shear modulus 10.9 GPa, Young's modulus 27.3 GPa, Poisson's ratio 0.25."]}, "run_times": {"this_calculation": ["The learned potential PET-OMat, finite-difference Hessian to precondition DFT's relaxation, 2 runs (2 atoms): 1 s each on 4 vCPUs (AMD EPYC).", "VASP, r²SCAN relaxation in a fixed cell for the elastic constants, 2 runs (2 atoms, 256 k-points, 1 step): 33 s each on 4 vCPUs (AMD EPYC).", "Together these used 4.5 vCPU-minutes."]}}